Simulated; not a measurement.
{"formula": "Tl2MoF5", "space_group": "C2/c", "property": "effective masses", "method": {"name": "r²SCAN+U without spin–orbit coupling or phonons, as the bare bands' conductivity masses, averaged over each edge's carriers at 300 K", "program": "The DFT code and BoltzTraP2 26.3.1"}, "notes": ["A carrier's mass is the harmonic mean over directions.", "The distance to the next band is the least at one k-point, among the states within 0.1 eV of the edge.", "Spin–orbit coupling on its heavy atoms can change the masses markedly.", "The moments are held in their order, which a real crystal may have lost at 300 K. Another order, even of nearly the same energy, can halve or double a heavy mass.", "These masses can depend strongly on the U, and with the same U two codes differed by a quarter in one of our tests. Real carriers in such a crystal may hop as small polarons, which are left out.", "Coordinates of k are in the reciprocal axes of the conventional cell.", "The remaining notes are on the crystal's structure and ground state.", "The gap in r²SCAN+U may be too narrow, but a U on Mo or W can also open a gap in a crystal that is really a metal.", "r²SCAN+U can choose the wrong magnetic order, or give one to a crystal that really has none."], "caution": "Some of these results are doubtful; see the notes after them.", "structure": {"cell": {"a": 13.718, "b": 6.292, "c": 7.952, "beta": 122.54}, "sites": [["Tl", "8f", 0.1633, 0.4958, 0.4853], ["Mo", "4a", 0, 0, 0], ["F", "4e", 0, 0.8892, 0.25], ["F", "8f", 0.0501, 0.2975, 0.1229], ["F", "8f", 0.1669, 0.1078, 0.6249]], "relaxed_in": "r²SCAN+U (U = 2.7 eV on Mo)", "starting_structure": "a calculated one from the Alexandria database"}, "values": {"electron_mass_mₑ": 0.6, "electron_masses_by_direction_mₑ": {"along b": 0.55, "at 5° from the normal to the bc plane": 0.56, "at 5° from c": 0.71}, "electron_density_of_states_mass_mₑ": 0.94, "effective_density_of_conduction_states_at_300_K_per_cm3": 2.3e+19, "conduction_bottom_at": "near k = (1, 0.33, 0)", "distance_to_the_next_conduction_band_of_its_spin_eV": 0.38, "hole_mass_mₑ": 10, "hole_masses_by_direction_mₑ": {"along b": 6.3, "at 9° from a": 8.8, "at 9° from the normal to the ab plane": 35}, "hole_density_of_states_mass_mₑ": 14, "effective_density_of_valence_states_at_300_K_per_cm3": 1.4e+21, "valence_top_at": "near k = (0.37, 0.29, −0.02)", "distance_to_the_next_valence_band_of_its_spin_eV": 0.15}, "ground_state": {"method": "r²SCAN+U", "program": "dft", "energy_above_hull_meV_per_atom": 0, "magnetic_order": "antiferromagnetic"}, "notes_on_the_results": {"notes": ["The valence band comes within 0.02 eV of its top at a point near k = (0.43, 0.29, −0.04) too.", "HSE06 puts the valence top at zone-boundary point k = (1, 0, −0.5), so the holes' masses may differ from these."], "on_the_method": {"known_error": "We have no test on magnets or on bands as narrow as its holes', whose masses depend strongly on the functional and the U, and whose real carriers often hop as small polarons."}}, "run_times": {"this_property": ["r²SCAN+U single point with band energies, 6 runs (16 atoms, 144 k-points, spin-polarised): from 11 s (bands at 2 k-points) to 2.7 min (bands at 261 k-points) on 16 vCPUs, summing to 7.7 min.", "BoltzTraP2, band interpolation and Boltzmann transport (16 atoms, 10 bands, 613 irreducible k-points): 8 s on 4 vCPUs (AMD EPYC).", "Together these used 2.1 vCPU-hours."]}}